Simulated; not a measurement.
{"formula": "C30H28B2N2O4", "space_group": "P-1", "property": "band gap", "method": {"name": "HSE06, without phonons or spin–orbit coupling, but for the values that name the coupling", "program": "dft", "known_error": ""}, "notes": ["HSE06's band edges were sought on its k-mesh, at points where the ground state's bands lie at or near their edges, and where its own levels pointed to a narrower gap. So a place that symmetry doesn't fix is usually taken from those bands, and is only rough.", "Coordinates of k are in the reciprocal axes of the conventional cell."], "values": {"band_gap_eV": 3.35, "gap_type": "indirect, but nearly direct", "valence_top_at": "zone-boundary point k = (0.5, −0.5, 0.5)", "conduction_bottom_at": "near k = (0.11, −0.5, 0.23)", "least_direct_gap_eV": 3.38, "least_direct_gap_at": "near k = (0.14, −0.5, 0.31)", "band_gap_with_spin_orbit_eV": 3.35}, "structure": {"cell": {"a": 7.577, "b": 9.02, "c": 10.26, "alpha": 112.48, "beta": 98.6, "gamma": 109.09}, "sites": [["C", "2i", 0.0143, 0.3146, 0.3127], ["C", "2i", 0.0479, 0.852, 0.8068], ["C", "2i", 0.0674, 0.0545, 0.187], ["C", "2i", 0.1622, 0.8684, 0.4368], ["C", "2i", 0.1923, 0.3868, 0.4236], ["C", "2i", 0.2087, 0.677, 0.2244], ["C", "2i", 0.2287, 0.4544, 0.0029], ["C", "2i", 0.2448, 0.122, 0.2985], ["C", "2i", 0.2686, 0.631, 0.0952], ["C", "2i", 0.2766, 0.4097, 0.8731], ["C", "2i", 0.3046, 0.2902, 0.4166], ["C", "2i", 0.3219, 0.9809, 0.5867], ["C", "2i", 0.3579, 0.7647, 0.0557], ["C", "2i", 0.3685, 0.5434, 0.836], ["C", "2i", 0.4092, 0.7185, 0.9248], ["H", "2i", 0.018, 0.9254, 0.0926], ["H", "2i", 0.0768, 0.6134, 0.6812], ["H", "2i", 0.0676, 0.9352, 0.4269], ["H", "2i", 0.0726, 0.7407, 0.4288], ["H", "2i", 0.129, 0.5719, 0.2492], ["H", "2i", 0.1862, 0.9092, 0.8941], ["H", "2i", 0.1607, 0.3553, 0.0371], ["H", "2i", 0.2438, 0.5187, 0.5149], ["H", "2i", 0.2479, 0.2738, 0.8026], ["H", "2i", 0.2489, 0.9944, 0.6725], ["H", "2i", 0.4106, 0.5097, 0.7356], ["H", "2i", 0.4043, 0.1127, 0.5982], ["H", "2i", 0.4425, 0.3462, 0.5039], ["H", "2i", 0.4788, 0.821, 0.8947], ["B", "2i", 0.3658, 0.0036, 0.2899], ["O", "2i", 0.387, 0.9298, 0.1376], ["O", "2i", 0.4454, 0.8957, 0.5974], ["N", "2i", 0.2405, 0.8378, 0.3118]], "relaxed_in": "r²SCAN+rVV10", "starting_structure": "a measured one from the Crystallography Open Database"}, "ground_state": {"method": "r²SCAN+rVV10", "program": "dft", "energy_above_hull_meV_per_atom": 200, "band_gap_eV": 2.57, "magnetic_order": "none"}, "notes_on_the_results": {"notes": ["Spin–orbit coupling doesn't change the gap in r²SCAN on this structure, and so is taken not to change HSE06's."]}, "run_times": {"this_property": ["HSE06 single point with band energies (66 atoms, 18 k-points, bands at 8 k-points): 46 s on 32 vCPUs (Intel Xeon).", "r²SCAN single point, 2 runs (66 atoms): 12 s (18 k-points) and 59 s (80 k-points) on 16 vCPUs (Intel Xeon).", "r²SCAN single point with band energies, 4 runs (66 atoms, 18 k-points): from 13 s (bands at 15 k-points) to 49 s (bands at 52 k-points) on 16 vCPUs (Intel Xeon), summing to 1.8 min.", "r²SCAN+SOC single point with band energies (66 atoms, 18 k-points, with a search for the band edges over many further k-points): 34 s on 16 vCPUs (Intel Xeon).", "Together these used 81 vCPU-minutes.", "Of these, the runs added for a study of the band edges with spin–orbit coupling (methods run: r²SCAN, r²SCAN+SOC) used 57 vCPU-minutes.", "A calculation may also rest on runs that weren't added for it."]}}